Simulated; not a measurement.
{"formula": "Cs8HfMo6O24", "space_group": "C2/m", "property": "orbital make-up of the electronic states", "method": {"name": "r²SCAN, with Löwdin's projections of the states", "program": "our DFT code", "known_error": "In our tests on 61 crystals, our DFT code and VASP agreed within 0.05 eV on a centre and 1 point on a share nine times in ten, but another choice of orbitals often changes a share by 10 to 60% of itself, and typically moves a centre by 0.1 eV, or by 0.3 for an early metal's d and 0.7 for a metal's p."}, "notes": ["Our DFT code projects the states on free atoms' orbitals, made orthogonal by Löwdin's method, and our own script averages over energy, so counts and shares are approximate.", "A shell's centre is the mean energy of the middle 80% of its filled states, over all its element's atoms, and its marks are the means around their 10% and 90% points. Its count includes its share of the bonds, so a formally empty shell has one too.", "What a shell has below the lowest energy that is counted, as in the 2s bands of N, O and F, is left out, so its count can be short.", "Energies are from the valence-band top, and states are counted down to −12 eV, or −17 for Cs 5p. A shell may have gaps between its marks, so its centre is a mean and needn't be a level. Weight in a distant band can pull a mark far out, and the centre too.", "The shares of the highest filled and the lowest empty state are means over any states that are degenerate with them. Those within 0.3 eV can differ, since a flatter band nearby can outweigh that state.", "The rest of the states lies in shells that aren't named, such as most elements' outer s, or in no orbital, as between the atoms. Most metals' empty p shells aren't projected on, so their neighbours' counts and shares take in part of that weight.", "The empty d shell of Cs isn't projected on, so the other atoms' shares take in part of that weight.", "These states are calculated without spin–orbit coupling, which would split Cs 5p and Hf 5d.", "The remaining notes are on the crystal's structure and ground state.", "In a wide-gap oxide of Ti, V, Nb, Ta, Mo or W, the gap in r²SCAN is typically 0 to 15% below the measured edge of absorption, by our tests."], "values": {"filled_shells": {"Cs 5p": {"electrons_per_atom": 5.9, "centre_eV": -5.81, "lower_mark_eV": -6.4, "upper_mark_eV": -4.7}, "Hf 5d": {"electrons_per_atom": 1.6, "centre_eV": -3.06, "lower_mark_eV": -4.4, "upper_mark_eV": -1.5}, "Mo 4d": {"electrons_per_atom": 3.5, "centre_eV": -3.16, "lower_mark_eV": -4.1, "upper_mark_eV": -2.6}, "O 2p": {"electrons_per_atom": 4.8, "centre_eV": -1.57, "lower_mark_eV": -3.6, "upper_mark_eV": -0.3}}, "shares_within_0.3_eV_of_the_valence_band_top_percent": {"O 2p": 97, "the rest": 2}, "shares_within_0.3_eV_of_the_conduction_band_bottom_percent": {"Mo 4d": 50, "O 2p": 30, "Hf 5d": 13, "the rest": 8}, "shares_of_the_highest_filled_state_percent": {"O 2p": 97, "the rest": 2}, "shares_of_the_lowest_empty_state_percent": {"Mo 4d": 50, "O 2p": 28, "Hf 5d": 13, "the rest": 10}}, "structure": {"cell": {"a": 10.402, "b": 19.479, "c": 8.347, "beta": 108.91}, "sites": [["Cs", "4g", 0, 0.3357, 0], ["Cs", "4i", 0.2121, 0, 0.1489], ["Cs", "8j", 0.1916, 0.3268, 0.6111], ["Hf", "2c", 0, 0, 0.5], ["Mo", "4i", 0.379, 0, 0.7036], ["Mo", "8j", 0.1011, 0.1535, 0.7815], ["O", "4i", 0.2095, 0, 0.5386], ["O", "4i", 0.3528, 0, 0.899], ["O", "8j", 0.0096, 0.2238, 0.2742], ["O", "8j", 0.0141, 0.0741, 0.6849], ["O", "8j", 0.0256, 0.4277, 0.3126], ["O", "8j", 0.1691, 0.1453, 0.0022], ["O", "8j", 0.2341, 0.171, 0.7039]], "relaxed_in": "r²SCAN", "starting_structure": "a calculated one from the Materials Cloud three-dimensional crystals database, as copied in the data set Massive Atomic Diversity"}, "ground_state": {"method": "r²SCAN", "program": "our DFT code", "energy_above_hull_meV_per_atom": 0, "magnetic_order": "none"}, "notes_on_the_results": {"notes": ["The highest energy at which Cs 5p holds most of the states is −5.28 eV, and the next band begins 0.70 eV above that."]}, "run_times": {"this_property": ["Our DFT code, r²SCAN single point with density of states (39 atoms, 36 k-points, 7×7×7 k-mesh for the density of states): 2.4 min on 16 vCPUs (AMD EPYC)."]}}